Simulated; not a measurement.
{"formula": "Ba2MnSe3", "space_group": "Pnma", "property": "orbital make-up of the electronic states", "method": {"name": "r²SCAN+rVV10, with Löwdin's projections of the states", "program": "our DFT code", "known_error": "In our tests on 61 crystals, our DFT code and VASP agreed within 0.05 eV on a centre and 1 point on a share nine times in ten, but another choice of orbitals often changes a share by 10 to 60% of itself, and typically moves a centre by 0.1 eV, or by 0.3 for an early metal's d and 0.7 for a metal's p."}, "notes": ["Our DFT code projects the states on free atoms' orbitals, made orthogonal by Löwdin's method, and our own script averages over energy, so counts and shares are approximate.", "A shell's centre is the mean energy of the middle 80% of its filled states, over all its element's atoms, and its marks are the means around their 10% and 90% points. Its count includes its share of the bonds, so a formally empty shell has one too.", "Energies are from the valence-band top, and states are counted down to −12 eV, or −17 for Ba 5p and Se 4p. A shell may have gaps between its marks, so its centre is a mean and needn't be a level. Weight in a distant band can pull a mark far out, and the centre too.", "The shares of the highest filled and the lowest empty state are means over any states that are degenerate with them. Those within 0.3 eV can differ, since a flatter band nearby can outweigh that state.", "The rest of the states lies in shells that aren't named, such as most elements' outer s, or in no orbital, as between the atoms. Most metals' empty p shells aren't projected on, so their neighbours' counts and shares take in part of that weight.", "The empty d shell of Ba is projected on for the shares, and not for the counts.", "The d shell of Ba is wide enough to take in part of the neighbours' states, so its weight in the filled states can be too high.", "These states are calculated without spin–orbit coupling, which would split Ba 5p and Se 4p.", "The remaining notes are on the crystal's structure and ground state.", "Without a U, the gap in r²SCAN+rVV10 of a compound with moments on an open d shell can be several times too narrow.", "r²SCAN+rVV10 can choose the wrong magnetic order, or give one to a crystal that really has none."], "values": {"filled_shells": {"Ba 5p": {"electrons_per_atom": 6.0, "centre_eV": -12.48, "lower_mark_eV": -13.2, "upper_mark_eV": -11.4}, "Mn 3d": {"electrons_per_atom": 5.4, "centre_eV": -2.56, "lower_mark_eV": -3.4, "upper_mark_eV": -0.7}, "Se 4p": {"electrons_per_atom": 5.3, "centre_eV": -1.81, "lower_mark_eV": -3.4, "upper_mark_eV": -0.6}}, "shares_within_0.3_eV_of_the_valence_band_top_percent": {"Se 4p": 71, "Mn 3d": 20, "Ba 5d": 5, "the rest": 4}, "shares_within_0.3_eV_of_the_conduction_band_bottom_percent": {"Ba 5d": 58, "Mn 3d": 26, "Se 4p": 4, "the rest": 11}, "shares_of_the_highest_filled_state_percent": {"Se 4p": 75, "Mn 3d": 18, "Ba 5d": 3, "the rest": 3}, "shares_of_the_lowest_empty_state_percent": {"Ba 5d": 73, "Mn 3d": 15, "Se 4p": 3, "the rest": 10}}, "structure": {"cell": {"a": 9.117, "b": 4.46, "c": 17.721}, "sites": [["Ba", "4c", 0.0813, 0.25, 0.2129], ["Ba", "4c", 0.2436, 0.25, 0.9568], ["Mn", "4c", 0.1278, 0.25, 0.6336], ["Se", "4c", -0.0016, 0.25, 0.3996], ["Se", "4c", 0.1827, 0.25, 0.7731], ["Se", "4c", 0.3757, 0.25, 0.572]], "relaxed_in": "r²SCAN+rVV10", "starting_structure": "a measured one from the Crystallography Open Database"}, "ground_state": {"method": "r²SCAN+rVV10", "program": "our DFT code", "energy_above_hull_meV_per_atom": 0, "magnetic_order": "antiferromagnetic"}, "notes_on_the_results": {"notes": ["The highest energy at which Ba 5p holds most of the states is −12.04 eV, with no empty range between that and the next filled states."]}, "run_times": {"this_property": ["Our DFT code, r²SCAN+rVV10 single point with density of states, 2 runs (48 atoms, 3×3×3 k-mesh, 168-point k-mesh for the density of states, spin-polarised): 13 to 18 min each on 16 vCPUs (AMD EPYC).", "Of these, the runs added for the analysis of the shells (methods run: r²SCAN+rVV10) used 4.8 vCPU-hours.", "Of these, the runs added for the analysis of the band edges (methods run: r²SCAN+rVV10) used 3.6 vCPU-hours.", "A calculation may also rest on runs that weren't added for it."]}}